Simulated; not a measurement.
{"defect": "a vacancy of O", "passivant": "F", "place": "1.8 Å into the amorphous Al₂O₃ from interface 1, the upper As-terminated (001) face of In₀.₅Ga₀.₅As under Al₂O₃", "stack": "Al₂O₃ on As-terminated In₀.₅Ga₀.₅As(001)", "series": ["the passivants of one O vacancy (at O214, a vacancy of O) in a stack of Al₂O₃ on As-terminated In₀.₅Ga₀.₅As(001), by the passivant", "F at the O vacancy of amorphous Al₂O₃ in a stack of Al₂O₃ on As-terminated In₀.₅Ga₀.₅As(001), by its depth at interface 1, the upper As-terminated (001) face of In₀.₅Ga₀.₅As under Al₂O₃"], "model": "The clean cell has 247 atoms and is 11.8 × 11.7 Å in the plane. It repeats 20 Å of In₀.₅Ga₀.₅As and 12 Å of amorphous Al₂O₃, with no vacuum. The cell is a periodic stack of 20 Å of In₀.₅Ga₀.₅As(001), at its own r²SCAN lattice in the plane, and 12 Å of amorphous Al₂O₃, of about 3.2 g/cm³. The alloy is ordered, with In and Ga in alternate planes that are normal to the interface. The channel's two faces have 13 As–Al and 4 As–H bonds, and 4 As–As between their own atoms. The film has just enough oxygen to close every shell. The learned potentials NEP89 and PET-MAD melted the film and cooled it over about 110 ps, with restraints that kept the faces' chosen bonds, the layers and a small dipole, and kept it from crystallising. It was chosen from several such quenches for a clean gap and a weak field in the channel, in r²SCAN. r²SCAN made and undid 12 defects in it, to let it settle, and relaxed its atoms and its period. A real interface has many local structures, and this is only one model. Its faces' As was allowed to bond to the film's metal but not to O, which sets a large dipole. Seven As atoms there are threefold. In HSE06 the film's bands, and probably its defects' levels with them, lie 1.7 eV lower against the channel than on a cation-terminated (001) face, and the barrier for electrons is 1.1 eV in place of 2.8. Measured barriers are nearer the latter.", "method": "Plane-wave PAW DFT in our DFT code, with waves that fade out about a cutoff of 510 eV and end at 561, the one k-point (¼, ¼, ¼) and 0.01 eV of Gaussian smearing. The meta-GGA r²SCAN and the screened hybrid HSE06 each relaxed all the atoms, at a fixed lattice. The learned potential PET-MAD, which knows no charge, relaxed 64 starts of the bare defect and 48 with the passivant, and proposed their forms. Rough neutral single points, and then the relaxed states' orbitals, suggested which charges could be stable with the Fermi level between about -1.6 and 1.4 eV on HSE06's scale below. No charge past ±4 was tried, nor past ±2 in a cell that differs from the clean one only by an O atom or an added H. r²SCAN relaxed the likeliest forms, and any that were built by rule, with the charge +2, +1, 0, −1 or −2 when bare and +1, 0 or −1 with the passivant. In each charge that the bare defect or the passivated one held, it also relaxed any new form among the lowest two that another learned potential found from those forms and 32 or more distortions. For the bare and the passivated defect that search had two rounds, whose starts and forms are counted together, repeats included. The second had more and other distortions, and handed up to twice as many forms to r²SCAN. HSE06 relaxed the lowest of them, and further starts. Each charge's lowest state was then solved again with a free spin and a search for lower electronic states. A charge counts only if it stays at the defect, and its periodic images are removed by this study's own solution of Komsa and Pasquarello's model for layered dielectrics. The single points are only of the charges that HSE06 holds. So small a cell can't show a shallow level. A layer's band edges are calculated apart, in the same functional on a k-mesh, and lined up by the potential at its inner atoms. They are the bulk material's, and lack a thin layer's confinement, though a monolayer's are those of the lone sheet. A crystal's have r²SCAN's shift from spin–orbit coupling, which nothing else has, and a glass's lie in the tails of its bands. No energy has vibrations or temperature.", "known_errors": "Against 10 measured activation energies of H₂'s reaction with dangling bonds and of the H's loss, with zero-point terms, HSE06 was 0.35 eV off on average (16% of their size). That missed our marks, but beat predicting no change between like cases. The others' mean misses were: HISS 0.36 eV (17%), r²SCAN 0.39 eV (18%). At the Si and Ge of a channel, its barriers counted from H₂ in the gas were on average 0.33 eV too low (21%), and its energies to free an H atom 0.48 eV too high (18%). Some of the measured barriers count from H₂ dissolved in the oxide, which could move that first error by 0.1 eV (6%) either way. Those are all in Si, SiGe, SiC or SiO₂, and no other material's, passivant's or step's energy was checked. r²SCAN's anharmonic X–H stretches were on average 2.6% from 12 measured ones, some of them on free surfaces. That failed our check, as it did no better between like cases than predicting no change. Against 10 measured levels of dangling bonds at Si and SiC under SiO₂, HSE06 was 0.58 eV off on average (28% of the gap). That failed our check, as it did no better between like cases than predicting no change. On Si its +1/0 levels were on average 0.31 eV too low (28%), and its 0/−1 levels 0.13 eV too high (12%). On SiC those of a C adatom over a second-layer C, which may not be the measured centre, were 2.01 eV too high (62%). Against 46 measured levels of main-group defects in bulk crystals, placed in the middle of such stacks' channels, HSE06 gave a value for 43, and was 0.13 eV off on average (7% of the gap). That missed our marks, but beat predicting no change between like cases. Against 24 measured levels of transition metals placed likewise, HSE06 was 0.18 eV off on average (13% of the gap). That passed our check. Against 9 measured levels in insulators, which are less surely assigned, HSE06 gave a value for 7, and was 0.54 eV off on average (8% of the insulator's calculated gap), mostly too low. That missed our marks, but beat predicting no change between like cases. Against 36 measured valence offsets at insulators, HSE06 was 0.73 eV off on average (36% of their size), mostly too low. That missed our marks, but beat predicting no change between like cases. HSE06's isotropic hyperfine couplings were a median of 22% from 9 measured ones. That missed our marks, but beat predicting no change between like cases. This stack's HSE06 barrier for holes from In₀.₅Ga₀.₅As into amorphous Al₂O₃, as a mean over its interfaces, is 1.17 eV (44%) over one laboratory's measurement. This stack's HSE06 barrier for electrons from the valence edge of In₀.₅Ga₀.₅As into amorphous Al₂O₃, as a mean over its interfaces, is 1.76 eV (52%) under the median of 2 laboratories' measurements. A 4×4 k-mesh moved r²SCAN's formation energies of seven defects by up to 0.03 eV (about 1%) in a stack on Si that is 12 Å wide, and a Si vacancy's by 0.18 eV (about 5%) in one of 11 Å. The search for forms had one round unless the method says two, and it can miss a lower one, above all in a glass. After one round, a harder search put some charge over 0.1 eV lower in r²SCAN in 18 of 70 random defects, by 0.55 eV on average (19% of those formation energies) and up to 1.3. After two, a third round did so in 8 of 50 others, by 0.47 eV on average (23% of those formation energies) and up to 1.0. A state with fewer than two unpaired electrons had our DFT code's light search for lower electronic states, and its standard one lowered none of 180 such states. In 139 defects, VASP's r²SCAN levels on the same structures differed by 0.02 eV on average (0.8% of the first layer's HSE06 gap). In 73 cases drawn at random, a wider search from another seed found a passivated form over 0.1 eV lower in r²SCAN for 21, by up to 3.44 eV (74% of its binding energy). In 69 cases, VASP's r²SCAN binding energy on the same structures differed by 0.03 eV on average (0.5%).", "notes": ["The lone interstitial: In HSE06's charge −1 it brings the new bonds Al129–F248 and Al184–F248.", "At a level outside the gap of In₀.₅Ga₀.₅As, one of the two charges would in time give its carrier to those bands. It stays at the defect here, since this thin cell's gap is wider or its own atoms hold it.", "Bare: No vacancy was annealed. An ionic glass can close up around an ionised one, so charge +2 may reach lower forms, which would raise its levels. In two bulk cells of amorphous IGZO, anneals gained 0.5 to 0.9 eV, though much of that may have been the glass's own ageing.", "Bare: The defect may have further levels in its own layer's wider gap, since a charge whose orbital lies in the bands of In₀.₅Ga₀.₅As can't be kept on it here.", "Bare: A level within about 1 eV of an edge of amorphous Al₂O₃ may be that of a carrier which the glass traps by itself, beside the defect.", "With the passivant: In charge 0 the atoms ended in different forms in HSE06 and r²SCAN, so part of their difference is one of structure.", "With the passivant: The defect may have further levels in its own layer's wider gap, since a charge whose orbital lies in the bands of In₀.₅Ga₀.₅As can't be kept on it here.", "With the passivant: A level within about 1 eV of an edge of amorphous Al₂O₃ may be that of a carrier which the glass traps by itself, beside the defect."], "conventions": "Edges, levels and orbitals count from each functional's own valence edge of In₀.₅Ga₀.₅As, where that layer comes nearest to the bare defect, though a lone interstitial inside that layer counts from the edge at its own place. A built-in field makes that edge vary with depth, which moves any energy that changes the charge. A binding energy is what it takes to remove the passivant, and a reaction energy is negative where passivation gives energy off. An energy at an edge or at mid-gap has the Fermi level there in In₀.₅Ga₀.₅As, and each defect in its lowest held charge. Atoms keep their numbers in the clean stack, added ones follow those, and z runs across the layers. Each near atom is at its periodic image nearest the defect, so a bond may cross the cell's edge. An IAO charge is an atom's charge in our DFT code's intrinsic atomic orbitals.", "band_edges_eV": {"HSE06": {"In₀.₅Ga₀.₅As": {"valence": 0.0, "conduction": 0.52}, "amorphous Al₂O₃": {"valence": -4.0, "conduction": 1.44}}, "HISS": {"In₀.₅Ga₀.₅As": {"valence": 0.0, "conduction": 0.84}, "amorphous Al₂O₃": {"valence": -4.6, "conduction": 1.9}}, "TASK": {"In₀.₅Ga₀.₅As": {"valence": 0.0, "conduction": 0.83}, "amorphous Al₂O₃": {"valence": -3.71, "conduction": 2.41}}, "r²SCAN": {"In₀.₅Ga₀.₅As": {"valence": 0.0, "conduction": 0.19}, "amorphous Al₂O₃": {"valence": -3.34, "conduction": 1.03}}, "G₀W₀ from HSE06, in the bulk crystal, on HSE06's scale, with no like correction to the defect's levels": {"known_error": "G₀W₀'s edges aren't shown to be better than the hybrids'. It has no vertex terms or vibrations, its gap of Si is 1.41 eV, or 26% over the 1.12 measured at room temperature, and a start from r²SCAN made seven crystals' gaps 6 to 15% narrower.", "In₀.₅Ga₀.₅As": {"valence": -0.53, "conduction": 0.14}}}, "binding_energy_eV": {"against a free F atom": {"with both in charge 0": {"HSE06": 5.69, "HISS": 5.84, "r²SCAN": 6.05}, "with both in charge −1": {"HSE06": 6.48, "HISS": 6.78, "r²SCAN": 6.71}, "at the valence edge": {"HSE06": 6.24, "HISS": 6.59, "r²SCAN": 6.27}, "at mid-gap": {"HSE06": 5.98, "HISS": 6.18, "r²SCAN": 6.17}, "at the conduction edge": {"HSE06": 5.77, "HISS": 6.16, "r²SCAN": 6.08}}, "against interstitial F, as found at one place 4.9 Å into the amorphous Al₂O₃": {"at the valence edge, where HSE06 gives that the charge −1": {"HSE06": 2.18, "r²SCAN": 1.65}, "at mid-gap, where HSE06 gives that the charge −1": {"HSE06": 1.66, "r²SCAN": 1.46}, "at the conduction edge, where HSE06 gives that the charge −1": {"HSE06": 1.19, "r²SCAN": 1.27}}}, "reaction_energy_at_mid-gap_eV": {"exchanging atoms with F₂ molecules": {"HSE06": -5.2, "HISS": -5.53, "r²SCAN": -5.32}, "from HF, giving off 1/2 H₂": {"HSE06": -2.3, "HISS": -2.49, "r²SCAN": -2.5}}, "effect on the gap of In₀.₅Ga₀.₅As": {"bare, it is neutral across the gap; with the passivant, it has a deep level in the gap": ["HSE06", "HISS", "TASK"], "bare, it is neutral across the gap; with the passivant, it has the charge +1 across the gap, as a fixed charge or an ionised donor": ["r²SCAN"]}, "lowest_held_charges_as_the_Fermi_level_rises_through_that_gap": {"bare": {"HSE06": ["0"], "HISS": ["0"], "TASK": ["0"], "r²SCAN": ["0"]}, "passivated": {"HSE06": ["+1", "−1"], "HISS": ["+1", "−1"], "TASK": ["+1", "0", "−1"], "r²SCAN": ["+1"]}}, "charge_transition_levels_eV": {"bare": {"0/−1, which are never the lowest together in HSE06": {"HSE06": 1.23, "HISS": 1.46, "TASK": 1.14, "r²SCAN": 0.98}, "0/−2": {"HSE06": 1.06, "HISS": 1.27, "TASK": 1.1, "r²SCAN": 0.88}, "−1/−2, which are never the lowest together in HSE06": {"HSE06": 0.9, "HISS": 1.07, "TASK": 1.05, "r²SCAN": 0.78}}, "passivated": {"+1/0, which are never the lowest together in HSE06": {"HSE06": 0.55, "HISS": 0.76, "TASK": 0.43, "r²SCAN": 0.22}, "+1/−1": {"HSE06": 0.49, "HISS": 0.64, "TASK": 0.5, "r²SCAN": 0.27}, "0/−1, which are never the lowest together in HSE06": {"HSE06": 0.44, "HISS": 0.52, "TASK": 0.58, "r²SCAN": 0.31}}}, "agreement_of_the_functionals": {"spread_of_the_binding_energy_at_mid-gap": "0.20 eV, or 3% of HSE06's binding energy", "all_give_the_reaction_with_the_elements_one_sign": true}, "bare_at_mid-gap_in_HSE06": [{"charge": "0", "net_spin_moment_mu_B": 0, "atoms": [{"atom": "Al179", "bonds_angstrom": {"O201": 1.688, "O148": 1.847, "O172": 1.928, "Al135": 2.559}, "bond_angles_degrees": [81.9, 98.2, 102.1, 110.6, 120.4, 130.7], "iao_charge": 0.87, "iao_charge_in_the_clean_stack": 1.3}, {"atom": "Al135", "bonds_angstrom": {"O153": 1.807, "O128": 1.859, "As98": 2.356, "Al179": 2.559}, "bond_angles_degrees": [88.8, 89.5, 92.8, 106.0, 127.1, 140.3], "iao_charge": 0.66, "iao_charge_in_the_clean_stack": 0.97}, {"atom": "Al113", "bonds_angstrom": {"O222": 1.721, "O186": 1.816, "As97": 2.377}, "bond_angles_degrees": [99.4, 107.6, 134.5], "iao_charge": 0.94, "iao_charge_in_the_clean_stack": 1.07}, {"atom": "Al184", "bonds_angstrom": {"O215": 1.718, "O187": 1.75, "O172": 1.767, "O221": 1.822}, "bond_angles_degrees": [90.1, 90.6, 96.2, 109.6, 129.0, 131.2], "iao_charge": 1.35, "iao_charge_in_the_clean_stack": 1.35}], "distances_across_the_defect_angstrom": {"Al179–Al135": 2.56, "Al179–Al184": 3.06, "Al179–Al113": 3.21, "Al135–Al113": 3.5, "Al135–Al184": 3.58, "Al113–Al184": 4.08}, "largest_move_of_a_host_atom_angstrom": {"within 5 Å": 0.27, "beyond": 0.13}, "included_correction_for_periodic_images_eV": 0.0}], "passivated_in_HSE06": [{"charge": "+1", "net_spin_moment_mu_B": 0, "atoms": [{"atom": "F248", "bonds_angstrom": {"Al135": 1.796, "Al179": 1.915}, "bond_angles_degrees": [98.8], "iao_charge": -0.51}, {"atom": "O172", "bonds_angstrom": {"Al184": 1.712, "Al213": 1.776, "Al109": 1.95}, "bond_angles_degrees": [94.8, 97.5, 143.4], "iao_charge": -0.91, "iao_charge_in_the_clean_stack": -0.88}, {"atom": "Al179", "bonds_angstrom": {"O201": 1.694, "O148": 1.807, "F248": 1.915, "As98": 2.53}, "bond_angles_degrees": [87.0, 96.3, 98.8, 106.5, 112.0, 140.3], "iao_charge": 1.07, "iao_charge_in_the_clean_stack": 1.3}], "new_bonds_angstrom": {"As98–Al179": 2.53, "Al135–F248": 1.8, "Al179–F248": 1.91, "O219–Al236": 1.98}, "broken_bonds_angstrom": {"O172–Al179": 3.37}, "largest_move_of_a_host_atom_angstrom": {"within 5 Å": 1.36, "beyond": 0.35}, "included_correction_for_periodic_images_eV": 0.05, "near_atoms_angstrom": {"F248": [1.0, 0.56, -1.11], "Al184": [0.5, 1.35, 1.76], "Al113": [-0.97, -1.38, -1.55], "O187": [-1.04, 0.57, 2.07], "O172": [2.07, 0.79, 1.39], "O186": [-2.23, -0.12, -1.39], "O222": [-1.31, -2.35, -0.2], "Al135": [0.87, 2.13, -1.98], "O215": [-0.19, 2.82, 1.22], "O153": [-0.77, 2.58, -1.51], "Al162": [-2.36, 1.69, -1.42], "Al179": [2.68, -0.02, -1.83], "O201": [2.49, -1.66, -1.43], "Al189": [-2.7, -0.08, 2.05], "O198": [-2.89, 1.81, 0.32], "O239": [1.24, -1.45, 2.86], "O128": [1.6, 3.29, -0.84], "Al109": [2.37, -0.04, 3.13], "O148": [3.78, 0.83, -0.68], "Al213": [3.74, 1.32, 1.1], "As98": [2.27, 1.57, -3.75]}}, {"charge": "0", "net_spin_moment_mu_B": 1, "atoms": [{"atom": "F248", "bonds_angstrom": {"Al113": 1.803, "Al184": 1.862}, "bond_angles_degrees": [161.1], "iao_charge": -0.5}, {"atom": "O172", "bonds_angstrom": {"Al184": 1.748, "Al213": 1.758, "Al109": 1.906}, "bond_angles_degrees": [96.1, 99.4, 152.7], "iao_charge": -0.91, "iao_charge_in_the_clean_stack": -0.88}, {"atom": "Al179", "bonds_angstrom": {"O201": 1.707, "O148": 1.819, "As98": 2.599, "Al135": 2.637}, "bond_angles_degrees": [53.1, 96.2, 104.1, 109.3, 129.2, 145.5], "iao_charge": 0.85, "iao_charge_in_the_clean_stack": 1.3}], "new_bonds_angstrom": {"As98–Al179": 2.6, "O110–Al122": 2.21, "Al113–F248": 1.8, "Al184–F248": 1.86, "O219–Al236": 1.96}, "broken_bonds_angstrom": {"O172–Al179": 3.37}, "largest_move_of_a_host_atom_angstrom": {"within 5 Å": 1.37, "beyond": 0.42}, "hirshfeld_spins": {"Al135": 0.25, "Al179": 0.2, "As98": 0.17, "In95": 0.05}, "hyperfine_couplings_MHz": [{"atom": "Al135", "isotope": "Al-27", "isotropic": 242.2, "principal_values": [212.5, 215.2, 298.9]}, {"atom": "As98", "isotope": "As-75", "isotropic": 151.4, "principal_values": [90.0, 95.2, 269.2]}, {"atom": "F248", "isotope": "F-19", "isotropic": 185.5, "principal_values": [151.6, 152.2, 252.6]}, {"atom": "Al179", "isotope": "Al-27", "isotropic": 209.6, "principal_values": [188.4, 192.1, 248.2]}], "localised_orbitals": [{"eV": -0.21, "spin": "up", "filling": 1.0, "share_on_the_near_atoms": 0.41, "largest_shares": {"As98": 0.17, "Al135": 0.17, "Al179": 0.13, "As97": 0.07}}], "included_correction_for_periodic_images_eV": -0.02}, {"charge": "−1", "net_spin_moment_mu_B": 0, "atoms": [{"atom": "F248", "bonds_angstrom": {"Al113": 1.834, "Al184": 1.862}, "bond_angles_degrees": [168.0], "iao_charge": -0.49}], "new_bonds_angstrom": {"O110–Al122": 2.13, "Al113–F248": 1.83, "Al184–F248": 1.86}, "largest_move_of_a_host_atom_angstrom": {"within 5 Å": 0.55, "beyond": 0.43}, "included_correction_for_periodic_images_eV": 0.05}], "higher_forms_with_the_passivant": {"charge +1": {"HSE06": [{"eV_higher": 0.23, "net_spin_moment_mu_B": 0, "new_bonds_angstrom": {"Al113–F248": 1.85, "Al179–F248": 1.92}, "broken_bonds_angstrom": {"Al109–O172": 2.58}}], "r²SCAN": [{"eV_higher": 0.11, "net_spin_moment_mu_B": 0, "new_bonds_angstrom": {"Al113–F248": 1.84, "Al179–F248": 1.92}, "broken_bonds_angstrom": {"Al109–O172": 2.57}}, {"eV_higher": 0.21, "net_spin_moment_mu_B": 0, "new_bonds_angstrom": {"Al135–F248": 1.87, "Al179–F248": 1.77}}]}, "charge 0": {"r²SCAN": [{"eV_higher": 0.31, "net_spin_moment_mu_B": 1, "new_bonds_angstrom": {"As98–Al179": 2.66, "Al113–F248": 1.82, "Al179–F248": 1.94}, "broken_bonds_angstrom": {"Al109–O172": 2.54}}]}}, "run_times": ["r²SCAN relaxation in our DFT code, 44 runs (246 to 248 atoms): 161 to 2,902 s each on 16 vCPUs (AMD EPYC, AMD EPYC 9755, Intel Xeon, Intel Xeon 6975P-C).", "search of the defect's forms with the learned potential PET-MAD, 6 runs (246 to 248 atoms): 263 to 545 s each on 16 vCPUs (AMD EPYC, Intel Xeon).", "r²SCAN single point with a search for lower states in our DFT code, 6 runs (246 to 248 atoms): 108 to 1,244 s each on 32 vCPUs (AMD EPYC, Intel Xeon).", "r²SCAN rough single points on the proposed forms in our DFT code, 14 runs (246 to 248 atoms): 72 to 471 s each on 16 vCPUs (AMD EPYC, AMD EPYC 9755, Intel Xeon, Intel Xeon 6975P-C).", "relaxations with a learned potential, and not DFT, 16 runs (246 to 248 atoms): 8 to 18 s each on one shared H100.", "HSE06 relaxation in our DFT code, 3 runs (247 to 248 atoms): 260 to 280 s each on 32 vCPUs (AMD EPYC).", "HSE06 single point with a search for lower states in our DFT code (247 atoms): 54 s on one H200.", "HSE06 relaxation in our DFT code, 11 runs (246 to 247 atoms): 24 to 86 s each on one H100.", "HSE06 single point with a search for lower states in our DFT code, 7 runs (246 to 247 atoms): 54 to 73 s each on one H100.", "HISS single point with a search for lower states in our DFT code, 7 runs (246 to 247 atoms): 71 to 103 s each on one H100.", "HISS single point with a search for lower states in our DFT code (247 atoms): 81 s on one H200.", "TASK single point with a search for lower states in our DFT code, 7 runs (246 to 247 atoms): 15 to 22 s each on one H100.", "TASK single point with a search for lower states in our DFT code (247 atoms): 102 s on 32 vCPUs (AMD EPYC).", "r²SCAN relaxation in our DFT code, 19 runs (247 atoms): 15 to 39 s each on one H100.", "r²SCAN single point with a search for lower states in our DFT code, 4 runs (247 atoms): 16 to 19 s each on one H100.", "HSE06 single point with a search for lower states in our DFT code (248 atoms): 1,785 s on 60 vCPUs (Intel Xeon)."]}